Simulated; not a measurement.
{"subject": "A step of wet etching: the Si–O bond of Si(CH₂CH₂CF₃)(OH)₂–OSiH₃, attacked in water by OH⁻, with 3 further water molecules", "context": "The cluster is a free molecule that stands for one site of a low-k film or a silane's monolayer, with no lattice to hold it. The etchant is met in TMAH, KOH and ammonia baths. Clusters and etchants are crossed systematically, so this needn't be a workable etch, and one step's rate isn't a film's etch rate.", "cluster_smiles": "O[Si:1](O)(CCC(F)(F)F)[O:2][SiH3]", "etchant_smiles": "[OH-:3]", "numbered_atoms": "1 is the centre, 2 leaves it, and 3 or an atom like it attacks. Protons on N, O, S and halogens are free to move, so the names are of the starting forms.", "total_charge": -1, "method": {"search": "A learned potential (OrbMol-v2), with a correction for the solvent that we fitted to DFT, searched at random for the complexes, intermediates and saddles, with protons passing directly or by way of the other molecules. It kept only paths on which the named etchant breaks the named bond, though a water may bind the centre too, and which leave the cluster's other bonds whole. So an attack by another of the molecules, on another bond or on a capping group may be faster. Most of that search ran on a quicker network that we taught to copy the potential, which then refined the lowest. All structures are closed shells, so no path by way of radicals, or of the solid's own electrons and holes, was searched.", "structures_and_vibrations": "B3LYP-D4 in PySCF, in a C-PCM continuum of water with SMD's radii (but at least 2 Å for metals), then converged the lowest candidates, followed each saddle downhill to both its ends by relaxations in short steps, and gave the vibrations, by differences of its forces. Its basis is def2-SVP on H to F, and def2-TZVP on heavier atoms without the main groups' f functions, with diffuse functions on N, chalcogens and halogens. Every structure, vibration and energy here is from DFT or beyond. ", "energies": "Final energies are single points by PySCF, in the def2-TZVPD basis with density fitting, in SMD's continuum of water at 25 °C, with SMD18's radii for Br and I and at least 2 Å for each metal. Elements past Kr have def2's scalar-relativistic core potentials, and there is no other relativity, no spin–orbit coupling and no counterpoise correction. The second continuum is C-PCM, with 1.2 times the van der Waals radii (1.32 Å for H, and at least 2.4 Å for metals) and no surface tensions. The values in a vacuum are on the same structures. There most ions with two or more negative charges don't bind their last electrons, which only the basis holds in. CCSD(T) is a composite estimate of its basis limit in a vacuum, with ωB97M-V's solvation energy added: Hartree–Fock in quadruple zeta, MP2's correlation extrapolated from triple and quadruple zeta (both by PySCF), and Psi4's DLPNO-CCSD(T) less its local MP2 in triple zeta, with its normal cut-offs, but for a tight one on pairs and looser ones on triples. The bases are jun-cc-pV(n+d)Z for H, B to F and Al to Cl, cc-pwCVnZ for the d block, and aug-cc-pwCVnZ less its highest diffuse shell for the heavier p block, with core potentials from Cu on. The d block's outer cores and the heavier p block's d shells are correlated, and other cores are frozen. On 14 small reactions of ours, the local approximation was 0.014 eV (0.6% of their mean size) from canonical CCSD(T) on average, and at most 0.04 eV (3%), and bound every complex a little too weakly.", "charges_and_bond_orders": "Charges, Wiberg's bond orders (both in intrinsic atomic orbitals) and frontier levels are ωB97M-V's in SMD. Atoms are numbered by their lines in that point's own structure, and angles are in degrees.", "free_energies": "A free energy adds to each method's energy the zero-point and thermal terms of a rigid rotor and harmonic oscillator, with Grimme's free-rotor entropy for soft modes, at 1 mol/L. Each state is the lowest arrangement that was found for it, with no symmetry number or entropy of conformers, so values are for one bond. Changes of conformer and of hydrogen bonds, the moves of protons away from an intermediate's centre or within the reactants' and products' complexes, and a metal's uptake of water are all taken to be fast.", "barriers_and_rates": "The barrier is the largest rise in free energy along the path, from the separate reactants, their complex, or any intermediate that is reached before that rise's top. B3LYP-D4, with estimated thermal terms, judges which minima off the path are so reached. But where such a minimum seemed deep enough to raise the barrier, and its way in lay within about 30 kJ/mol of that top, ωB97M-V at 25 °C settles it for all methods. Every method's barrier is along the path that is lowest by ωB97M-V, which needn't be its own lowest. Rates are Eyring's, with no tunnelling or recrossing. The continuum is that of pure water at 25 °C at every temperature, which is a rough stand-in for a hot or concentrated bath, and its own entropy is counted in the energy. Bringing molecules together costs a gas's entropy here, so a barrier from the separate reactants probably grows too fast with temperature, by roughly 15 kJ/mol in 100 K, and these rates give no reliable activation energy."}, "known_errors": "These calculations missed their check against measurements, in every method. On 31 measured rates of molecules in water, ωB97M-V's barriers are 13 kJ/mol (17%) off on average, which is over a hundredfold in rate. It orders 49 of 53 clearly different pairs of molecules' rates rightly, but its differences are about as far off as the measured ones are large. Against 19 etch rates of Si, Ge and their compounds, each taken as one site's barrier, it's 27 kJ/mol (30%) off, and orders only 16 of 21 clear pairs rightly, so it doesn't predict selectivities. Its 22 activation energies are 30 kJ/mol (51%) too low on average. No molecule tested an oxidation, fluoride's attack on Si, or any bond of Si or Ge but Si–O, and nothing tested HfO₂, ZrO₂, a low-k film or any III–V compound but AlN. For Si–O bonds, ωB97M-V's barriers are 13 kJ/mol (19%) too high on average for four methylsiloxanes with H₃O⁺ and OH⁻, but 30 (30%) too low against six etch rates of silica. Water's own path also runs in such a bath, so a barrier above water's doesn't mean that this etchant slows the step. In our own tests, three new searches in place of the one, with an earlier and less thorough way of following them up, moved 102 barriers by 4 kJ/mol (6%) on average, 13 of them by over 10, and by at most 26. Converging and vibrating the structures again in a triple-zeta basis on every atom moved 21 smaller cases' barriers by 1.2 kJ/mol (1.4%) on average, and by at most 4. The forces leave out the grid's response. Adding it, on a finer grid, moved 34 structures' free energies by 0.3 kJ/mol on average (0.4% of a typical barrier), and by at most 3.", "separate_reactants": {"about": "The zero of every level is the cluster alone at 1 mol/L, and the etchant together with its waters at 1 mol/L, each in the continuum.", "cluster": {"centre": "Si2", "centre's_charge": 1.87, "centre's_neighbours": [{"atoms": "Si2–O10", "group": "O(Si), which leaves", "length_ang": 1.628, "bond_order": 0.73, "charge": -1.02, "hydrogen_bonds_accepted": 0}, {"atoms": "Si2–O1", "group": "OH", "length_ang": 1.647, "bond_order": 0.75, "charge": -0.91, "hydrogen_bonds_accepted": 0, "angle_from_the_leaving_atom": 105}, {"atoms": "Si2–O3", "group": "OH", "length_ang": 1.644, "bond_order": 0.76, "charge": -0.91, "hydrogen_bonds_accepted": 0, "angle_from_the_leaving_atom": 109}, {"atoms": "Si2–C4", "group": "CH₂(C)", "length_ang": 1.853, "bond_order": 0.76, "charge": -0.75, "angle_from_the_leaving_atom": 112}], "highest_filled_eV": -10.877, "lowest_empty_eV": 0.72, "imaginary_modes_counted_as_real_per_cm": ["7i"]}, "etchant_with_its_waters": {"molecules": "OH⁻ + 3 H₂O", "highest_filled_eV": -9.85}}, "mechanism": "associative: the centre takes a new group, and the bond breaks afterwards", "lowest_path_found": [{"point": "the reactants' complex", "molecules": "Si₂C₃H₈O₃F₃⁻ + 4 H₂O", "free_energy_at_25_C_kJ_per_mol": {"ωB97M-V": -6.2, "PBE0-D3(BJ)": -7.9, "r²SCAN-D4": -12.1, "LC-ωPBE-D3(BJ)": 0.0, "ωB97M-V in C-PCM": -9.4}, "energy_without_thermal_terms_by_ωB97M-V_kJ_per_mol": -87.4, "centre": "Si2", "centre's_charge": 1.78, "centre's_neighbours": [{"atoms": "Si2–O10", "group": "O(Si), which leaves", "length_ang": 1.674, "bond_order": 0.65, "charge": -1.03, "hydrogen_bonds_accepted": 0}, {"atoms": "Si2–O1", "group": "O", "length_ang": 1.593, "bond_order": 0.97, "charge": -1.08, "hydrogen_bonds_accepted": 2, "angle_from_the_leaving_atom": 110}, {"atoms": "Si2–O3", "group": "OH", "length_ang": 1.662, "bond_order": 0.72, "charge": -0.95, "hydrogen_bonds_accepted": 0, "angle_from_the_leaving_atom": 106}, {"atoms": "Si2–C4", "group": "CH₂(C)", "length_ang": 1.871, "bond_order": 0.72, "charge": -0.74, "angle_from_the_leaving_atom": 106}]}, {"point": "saddle 1", "what": "Between the two ends of its descents, Si2–O12 forms.", "unstable_mode_per_cm": "172i", "that_mode_mostly_changes": ["Si2–O12"], "free_energy_at_25_C_kJ_per_mol": {"ωB97M-V": 43.6, "PBE0-D3(BJ)": 51.2, "r²SCAN-D4": 42.3, "LC-ωPBE-D3(BJ)": 53.7, "ωB97M-V in C-PCM": 39.8}, "energy_without_thermal_terms_by_ωB97M-V_kJ_per_mol": -36.4, "centre": "Si2", "centre's_charge": 1.8, "centre's_neighbours": [{"atoms": "Si2–O10", "group": "O(Si), which leaves", "length_ang": 1.682, "bond_order": 0.64, "charge": -1.03, "hydrogen_bonds_accepted": 0}, {"atoms": "Si2–O1", "group": "OH", "length_ang": 1.665, "bond_order": 0.72, "charge": -0.91, "hydrogen_bonds_accepted": 0, "angle_from_the_leaving_atom": 98}, {"atoms": "Si2–O3", "group": "OH", "length_ang": 1.661, "bond_order": 0.74, "charge": -0.91, "hydrogen_bonds_accepted": 0, "angle_from_the_leaving_atom": 98}, {"atoms": "Si2–C4", "group": "CH₂(C)", "length_ang": 1.87, "bond_order": 0.74, "charge": -0.73, "angle_from_the_leaving_atom": 101}, {"atoms": "Si2–O12", "group": "OH", "length_ang": 2.396, "bond_order": 0.2, "charge": -0.9, "hydrogen_bonds_accepted": 2, "angle_from_the_leaving_atom": 175}]}, {"point": "intermediate 1", "what": "an adduct", "molecules": "Si₂C₃H₁₀O₄F₃⁻ + 3 H₂O", "free_energy_at_25_C_kJ_per_mol": {"ωB97M-V": 18.3, "PBE0-D3(BJ)": 29.0, "r²SCAN-D4": 22.0, "LC-ωPBE-D3(BJ)": 27.0, "ωB97M-V in C-PCM": 19.0}, "energy_without_thermal_terms_by_ωB97M-V_kJ_per_mol": -68.7, "centre": "Si2", "centre's_charge": 1.77, "centre's_neighbours": [{"atoms": "Si2–O10", "group": "O(Si), which leaves", "length_ang": 1.824, "bond_order": 0.48, "charge": -1.02, "hydrogen_bonds_accepted": 1}, {"atoms": "Si2–O1", "group": "OH", "length_ang": 1.705, "bond_order": 0.67, "charge": -0.88, "hydrogen_bonds_accepted": 1, "angle_from_the_leaving_atom": 88}, {"atoms": "Si2–O3", "group": "OH", "length_ang": 1.696, "bond_order": 0.69, "charge": -0.91, "hydrogen_bonds_accepted": 0, "angle_from_the_leaving_atom": 88}, {"atoms": "Si2–C4", "group": "CH₂(C)", "length_ang": 1.896, "bond_order": 0.7, "charge": -0.72, "angle_from_the_leaving_atom": 92}, {"atoms": "Si2–O12", "group": "OH", "length_ang": 1.797, "bond_order": 0.54, "charge": -0.91, "hydrogen_bonds_accepted": 1, "angle_from_the_leaving_atom": 176}], "imaginary_modes_counted_as_real_per_cm": ["33i"]}, {"point": "saddle 2", "what": "Between the two ends of its descents, Si2–O10 breaks.", "unstable_mode_per_cm": "168i", "that_mode_mostly_changes": ["Si2–O10"], "free_energy_at_25_C_kJ_per_mol": {"ωB97M-V": 35.9, "PBE0-D3(BJ)": 44.3, "r²SCAN-D4": 37.7, "LC-ωPBE-D3(BJ)": 46.8, "ωB97M-V in C-PCM": 34.1}, "energy_without_thermal_terms_by_ωB97M-V_kJ_per_mol": -51.5, "centre": "Si2", "centre's_charge": 1.79, "centre's_neighbours": [{"atoms": "Si2–O10", "group": "O(Si), which leaves", "length_ang": 2.261, "bond_order": 0.24, "charge": -1.06, "hydrogen_bonds_accepted": 1}, {"atoms": "Si2–O1", "group": "OH", "length_ang": 1.677, "bond_order": 0.69, "charge": -0.88, "hydrogen_bonds_accepted": 1, "angle_from_the_leaving_atom": 79}, {"atoms": "Si2–O3", "group": "OH", "length_ang": 1.674, "bond_order": 0.71, "charge": -0.89, "hydrogen_bonds_accepted": 1, "angle_from_the_leaving_atom": 80}, {"atoms": "Si2–C4", "group": "CH₂(C)", "length_ang": 1.872, "bond_order": 0.75, "charge": -0.71, "angle_from_the_leaving_atom": 88}, {"atoms": "Si2–O12", "group": "OH", "length_ang": 1.695, "bond_order": 0.67, "charge": -0.94, "hydrogen_bonds_accepted": 0, "angle_from_the_leaving_atom": 173}]}, {"point": "the products' complex", "molecules": "SiC₃H₇O₃F₃ + SiH₃O⁻ + 3 H₂O", "free_energy_at_25_C_kJ_per_mol": {"ωB97M-V": -10.0, "PBE0-D3(BJ)": -14.5, "r²SCAN-D4": -20.1, "LC-ωPBE-D3(BJ)": -4.1, "ωB97M-V in C-PCM": -16.7}, "energy_without_thermal_terms_by_ωB97M-V_kJ_per_mol": -85.8, "centre": "Si2", "centre's_charge": 1.82, "centre's_neighbours": [{"atoms": "Si2–O10", "group": "O(Si), which leaves", "length_ang": 3.676, "bond_order": 0, "charge": -1.03, "hydrogen_bonds_accepted": 3}, {"atoms": "Si2–O1", "group": "OH", "length_ang": 1.649, "bond_order": 0.76, "charge": -0.95, "hydrogen_bonds_accepted": 0}, {"atoms": "Si2–O3", "group": "OH", "length_ang": 1.639, "bond_order": 0.78, "charge": -0.96, "hydrogen_bonds_accepted": 0}, {"atoms": "Si2–C4", "group": "CH₂(C)", "length_ang": 1.859, "bond_order": 0.76, "charge": -0.74}, {"atoms": "Si2–O12", "group": "OH", "length_ang": 1.648, "bond_order": 0.76, "charge": -0.95, "hydrogen_bonds_accepted": 0}]}], "barrier": {"at_25_C_kJ_per_mol": {"ωB97M-V": 49.8, "PBE0-D3(BJ)": 59.1, "r²SCAN-D4": 54.3, "LC-ωPBE-D3(BJ)": 53.7, "ωB97M-V in C-PCM": 49.2}, "range_over_the_methods_kJ_per_mol": 9.9, "that_range_as_percent_of_ωB97M-V's_barrier": 20, "by_ωB97M-V_it_runs": "from the reactants' complex to saddle 1", "its_parts_by_ωB97M-V_kJ_per_mol": {"energy_in_a_vacuum": 53.7, "the_continuum": -2.7, "zero_point_energy": -3.5, "thermal_enthalpy": -1.3, "minus_T_times_entropy": 3.6}, "the_same_rise_by_the_structures'_B3LYP-D4_kJ_per_mol": 67.0}, "rates": [{"celsius": 25, "barrier_by_ωB97M-V_kJ_per_mol": 49.8, "log10_of_the_rate_per_second_with_1_mol_per_L_of_etchant": {"ωB97M-V": 4.1, "PBE0-D3(BJ)": 2.4, "r²SCAN-D4": 3.3, "LC-ωPBE-D3(BJ)": 3.4, "ωB97M-V in C-PCM": 4.2}, "log10_of_the_dilute_rate_constant_from_the_separate_reactants_by_ωB97M-V_L_per_mol_s": 5.2}, {"celsius": 80, "barrier_by_ωB97M-V_kJ_per_mol": 55.9, "log10_of_the_rate_per_second_with_1_mol_per_L_of_etchant": {"ωB97M-V": 4.6, "PBE0-D3(BJ)": 3.5, "r²SCAN-D4": 4.8, "LC-ωPBE-D3(BJ)": 3.1, "ωB97M-V in C-PCM": 5.2}}], "net_reaction": {"about": "That bond's reaction with the neutral reagent, between separate molecules in the continuum with no explicit water, each at 1 mol/L but for water, which is pure. Against eight measured equilibria, ωB97M-V's net reactions are 28 kJ/mol (109%) too favourable for the four in which HF replaces a borate's OH, and 6 (47%) off on average for the rest.", "smiles": "O + O[Si](O)(CCC(F)(F)F)O[SiH3] >> O[SiH3] + O[Si](O)(O)CCC(F)(F)F", "free_energy_at_25_C_kJ_per_mol": {"ωB97M-V": 7.5, "PBE0-D3(BJ)": 8.1, "r²SCAN-D4": 6.4, "LC-ωPBE-D3(BJ)": 9.8, "CCSD(T)": 9.7, "ωB97M-V in C-PCM": 8.1}, "energy_without_thermal_terms_by_ωB97M-V_kJ_per_mol": 19.7}, "starts_in_the_search": 8348, "series": ["Si(OH)₂R–OSiH₃, in which what changes is the group R on the centre", "Si(CH₂CH₂CF₃)(OH)₂–OSiH₃ with each etchant"], "structures_ang": {"the separate cluster": ["O -0.792 2.038 1.823", "Si 0.212 1.144 0.870", "O 1.757 1.158 1.431", "C -0.317 -0.629 0.783", "C 0.558 -1.507 -0.119", "C 0.096 -2.942 -0.183", "F 0.895 -3.696 -0.977", "F 0.086 -3.548 1.030", "F -1.160 -3.069 -0.678", "O 0.158 1.873 -0.585", "Si -0.651 2.326 -1.943", "H -0.888 1.791 2.756", "H 2.221 2.004 1.524", "H -0.327 -1.026 1.813", "H -1.362 -0.640 0.431", "H 0.568 -1.137 -1.156", "H 1.601 -1.532 0.231", "H -1.427 1.180 -2.474", "H -1.574 3.444 -1.630", "H 0.345 2.767 -2.946"], "the reactants' complex": ["O 0.690 -1.241 -1.123", "Si 0.208 0.106 -0.424", "O 0.729 0.273 1.146", "C 0.745 1.663 -1.311", "C 0.313 2.958 -0.614", "C 0.759 4.211 -1.322", "F 0.378 5.333 -0.660", "F 2.107 4.293 -1.456", "F 0.251 4.322 -2.575", "O -1.463 0.162 -0.370", "Si -2.707 0.361 0.675", "O 2.554 -2.702 -0.017", "O -1.158 -3.354 1.857", "O -0.903 -3.290 -0.846", "O 1.279 -2.120 2.373", "H 1.880 -2.107 -0.482", "H 0.907 -0.563 1.647", "H 0.334 1.627 -2.334", "H 1.843 1.634 -1.410", "H -0.782 3.026 -0.530", "H 0.723 3.020 0.406", "H -2.718 -0.707 1.708", "H -3.976 0.295 -0.091", "H -2.625 1.676 1.362", "H 3.408 -2.258 -0.125", "H -1.130 -3.333 0.863", "H -1.848 -2.716 2.097", "H -1.729 -3.092 -1.311", "H -0.312 -2.477 -0.990", "H 0.418 -2.589 2.252", "H 1.823 -2.413 1.604"], "saddle 1": ["O -0.240 0.392 2.317", "Si 0.097 1.237 0.922", "O 1.401 2.265 0.892", "C -0.371 0.442 -0.705", "C -1.689 -0.334 -0.614", "C -2.126 -0.930 -1.927", "F -1.234 -1.821 -2.425", "F -3.304 -1.596 -1.817", "F -2.309 0.001 -2.896", "O -1.105 2.404 1.074", "Si -2.373 2.772 2.035", "O 1.879 -0.363 0.890", "O 2.162 -2.541 -2.140", "O 3.257 -0.094 -1.295", "O 0.913 -2.719 0.369", "H 0.353 -0.370 2.407", "H 2.223 1.758 0.792", "H 0.430 -0.211 -1.070", "H -0.477 1.267 -1.429", "H -1.616 -1.173 0.095", "H -2.518 0.308 -0.277", "H -1.937 3.086 3.421", "H -3.351 1.654 2.095", "H -3.052 3.965 1.471", "H 2.453 -0.342 1.671", "H 2.587 -1.670 -1.967", "H 1.686 -2.718 -1.296", "H 2.878 0.671 -1.753", "H 2.733 -0.166 -0.422", "H 1.302 -1.813 0.631", "H 1.347 -3.360 0.950"], "intermediate 1": ["O 0.299 -1.925 -0.643", "Si -0.462 -1.085 0.631", "O -0.941 -1.902 2.038", "C -0.727 0.790 0.542", "C 0.177 1.465 -0.495", "C -0.007 2.957 -0.583", "F 0.816 3.518 -1.507", "F -1.268 3.317 -0.936", "F 0.251 3.595 0.586", "O 1.180 -0.867 1.397", "Si 1.587 -0.751 2.972", "O -2.042 -1.395 -0.167", "O 3.325 -0.566 -0.258", "O -2.695 0.094 -2.300", "O -0.320 -1.151 -3.243", "H 1.254 -2.020 -0.521", "H -1.149 -0.656 -3.073", "H -1.779 1.015 0.316", "H -0.511 1.209 1.538", "H -0.005 1.077 -1.508", "H 1.241 1.302 -0.269", "H 1.631 -2.066 3.665", "H 2.953 -0.164 3.053", "H 0.671 0.139 3.737", "H -2.147 -2.311 -0.464", "H -1.874 -2.158 2.013", "H 2.541 -0.612 0.345", "H -2.500 1.015 -2.071", "H -2.481 -0.424 -1.472", "H -0.059 -1.453 -2.343", "H 3.041 0.013 -0.981"], "saddle 2": ["O 1.331 0.639 -0.447", "Si 0.417 0.036 0.823", "O 0.608 -1.576 1.233", "C -1.226 0.849 1.201", "C -1.529 2.043 0.289", "C -2.873 2.674 0.551", "F -3.114 3.720 -0.280", "F -2.996 3.158 1.812", "F -3.904 1.810 0.379", "O -0.580 -0.949 -0.951", "Si -2.074 -1.232 -1.478", "O 1.339 0.702 2.079", "O 1.368 -2.504 -2.055", "O 3.137 -2.506 0.268", "O 4.017 0.057 -0.435", "H 0.958 0.312 -1.284", "H 0.120 -2.118 0.590", "H -2.029 0.101 1.130", "H -1.196 1.185 2.250", "H -0.782 2.842 0.411", "H -1.528 1.755 -0.772", "H -2.724 -0.033 -2.093", "H -2.097 -2.301 -2.524", "H -3.004 -1.688 -0.396", "H 3.077 0.362 -0.447", "H 0.643 -1.941 -1.674", "H 2.283 0.486 2.069", "H 2.328 -2.246 0.756", "H 3.568 -1.646 0.061", "H 2.022 -2.568 -1.330", "H 4.440 0.577 0.265"], "the products' complex": ["O 1.700 0.005 -0.591", "Si 0.584 1.010 0.090", "O -0.898 0.310 0.085", "C 0.531 2.584 -0.898", "C 0.163 2.379 -2.371", "C 0.105 3.660 -3.164", "F -0.814 4.536 -2.687", "F -0.222 3.437 -4.462", "F 1.285 4.328 -3.181", "O -1.080 -2.243 0.488", "Si -2.112 -3.163 -0.346", "O 1.034 1.438 1.616", "O 1.253 -0.593 3.393", "O 1.519 -2.527 0.338", "O -0.989 -2.082 3.097", "H 1.716 -0.936 -0.270", "H -0.984 -0.692 0.231", "H 1.518 3.070 -0.814", "H -0.194 3.259 -0.413", "H 0.893 1.733 -2.883", "H -0.825 1.906 -2.478", "H -3.088 -3.873 0.537", "H -2.924 -2.368 -1.319", "H -1.418 -4.222 -1.142", "H 1.112 0.717 2.294", "H 0.433 -1.154 3.332", "H 1.289 -0.292 4.313", "H 1.842 -2.562 1.251", "H 0.515 -2.492 0.416", "H -0.884 -2.980 3.443", "H -1.059 -2.190 2.096"]}, "run_times": ["search by a learned potential (OrbMol-v2) plus a model of solvation (31 atoms): 865 s on 32 vCPUs (Intel Xeon).", "convergence of saddles, with the descents to their ends, by B3LYP-D4 in C-PCM water, in PySCF, 2 runs (31 atoms): 697 to 1,174 s each on 16 vCPUs (AMD EPYC).", "relaxation of the lowest candidates by B3LYP-D4 in C-PCM water, in PySCF, 3 runs (31 atoms): 691 to 818 s each on 16 vCPUs (AMD EPYC, Intel Xeon).", "vibrations by B3LYP-D4 in C-PCM water, in PySCF, 5 runs (31 atoms): 624 to 999 s each on 32 vCPUs (AMD EPYC, Intel Xeon).", "search by a learned potential (OrbMol-v2) plus a model of solvation, 3 runs (11 to 20 atoms): 124 to 314 s each on 16 vCPUs (AMD EPYC, Intel Xeon).", "relaxation of the lowest candidates by B3LYP-D4 in C-PCM water, in PySCF, 2 runs (17 to 20 atoms): 279 to 427 s each on 8 vCPUs (AMD EPYC, Intel Xeon).", "vibrations by B3LYP-D4 in C-PCM water, in PySCF, 2 runs (17 to 20 atoms): 170 to 453 s each on 16 vCPUs (AMD EPYC, Intel Xeon).", "relaxation of the lowest candidates by B3LYP-D4 in C-PCM water, in PySCF, 3 runs (3 to 11 atoms): 17 to 108 s each on 4 vCPUs (AMD EPYC).", "vibrations by B3LYP-D4 in C-PCM water, in PySCF, 3 runs (3 to 11 atoms): 7 to 101 s each on 4 vCPUs (AMD EPYC).", "search by a learned potential (OrbMol-v2) plus a model of solvation, 2 runs (3 to 6 atoms): 10 to 18 s each on 4 vCPUs (AMD EPYC).", "def2-TZVPD single points in PySCF, in four functionals in SMD water, and in ωB97M-V also in C-PCM and a vacuum, 5 runs (31 atoms): 846 to 1,344 s each on 8 vCPUs (AMD EPYC, Intel Xeon).", "def2-TZVPD single points in PySCF, in four functionals in SMD water, and in ωB97M-V also in C-PCM and a vacuum, 5 runs (3 to 20 atoms): 18 to 508 s each on 4 vCPUs (AMD EPYC, Intel Xeon)."]}